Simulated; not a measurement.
{"formula": "HgGa2S4", "space_group": "I-4", "property": "the gap in a hybrid whose exact exchange follows the crystal's screening at every distance", "method": {"name": "a range-separated dielectric-dependent hybrid, starting from the crystal as relaxed in r²SCAN", "program": "dft", "run_in": "DD-RSH-CAM with spin–orbit coupling", "in_general": "DD-RSH-CAM (Chen et al., 2018, Phys. Rev. Materials 2, 073803) has full exact exchange at short range, and at long range a share 1/ε∞, by r²SCAN. Elements beyond Ni bring spin–orbit coupling, except beside some lanthanides. Zero-point motion is omitted. On 37 semiconductors without O or Cu, at measured cells, its mean error was 0.16 eV, and plain HSE06's 0.22. Many oxides' gaps are 0.5 to 1 eV too wide. The DFT code gives the permittivity, the screening and the levels. Our own scripts fit the range, and find the band edges, taking levels between the k-mesh's points from a like hybrid of shorter range."}, "notes": ["The DFT code calculated the crystal as relaxed in r²SCAN, with no atom moved, and made its orbitals self-consistent in the dielectric-dependent hybrid DD-RSH-CAM. Here its share of exact exchange falls from 100% at short range to 16.5% at long range, and the rest is PBE's. The share is half way down when two electrons are 0.38 Å apart."], "values": {"band_gap_by_DD-RSH-CAM_in_eV": 3.12, "excess_of_the_least_direct_gap_over_the_band_gap_by_DD-RSH-CAM_in_eV": 0, "electronic_permittivity_by_r²SCAN": 6.06, "inverse_range_of_the_screening_in_Å⁻¹": 1.24}, "structure": {"cell": {"a": 5.588, "c": 10.26}, "sites": [["Hg", "2a", 0, 0, 0], ["Ga", "2b", 0, 0, 0.5], ["Ga", "2c", 0, 0.5, 0.25], ["S", "8g", 0.2306, 0.2269, 0.6365]], "relaxed_in": "r²SCAN", "starting_structure": "a measured one from the Crystallography Open Database"}, "notes_on_the_results": {"notes": ["The share at long range is the inverse of the electronic permittivity, which by perturbation theory in r²SCAN is 6.06, the mean of the principal values 5.85, 6.17 and 6.17.", "The inverse range, μ = 1.24 Å⁻¹, is fitted to the screening, as calculated at 670 wavevectors in the random-phase approximation on r²SCAN's bands.", "Band gap in DD-RSH-CAM, with spin–orbit coupling: 3.12 eV, direct, at Γ. Without the coupling the band gap is 3.16 eV."]}, "run_times": {"this_calculation": ["r²SCAN DFPT permittivity and Born charges with their ground state (7 atoms, 5×5×5 k-mesh, 5×5×5 k-mesh for the density and further k-points of its own for the field's response): 23 s on 16 vCPUs (AMD EPYC).", "RPA@r²SCAN dielectric matrix at one q-point with its ground state (7 atoms, 4 k-points, 668 empty bands, 150 eV screening cutoff): 14 s on 16 vCPUs (AMD EPYC).", "DD-RSH-CAM single point (7 atoms, 4×4×4 k-mesh): 47 s on 16 vCPUs (AMD EPYC).", "DD-RSH-CAM's screened stand-in single point with band energies (7 atoms, 4×4×4 k-mesh, bands at 1 k-point): 27 s on 16 vCPUs (AMD EPYC).", "r²SCAN+SOC single point with band energies (7 atoms, 36 k-points, with a search for the band edges over many further k-points): 13 s on 16 vCPUs (AMD EPYC).", "DD-RSH-CAM+SOC single point (7 atoms, 4×4×4 k-mesh): 2.3 min on 16 vCPUs (Intel Xeon).", "Together these used 70 vCPU-minutes."]}}